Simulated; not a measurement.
{"formula": "NH4AgBr3", "space_group": "P-4m2", "property": "plasma frequency and Fermi velocity", "method": {"name": "r²SCAN", "program": "The DFT code and BoltzTraP2 26.3.1", "known_error": "In our tests on 28 metals, its plasma frequencies missed the measured ones by 13% in the median and were mostly too high, most of all in the magnets Fe and FeSn, at 1.7 and 2.6 times the measured."}, "notes": ["BoltzTraP2 interpolated the bands from 135 irreducible k-points. The sums over the Fermi surface are at 300 K, without spin–orbit coupling. The plasma frequency is Drude's, unscreened. All electrons are taken to have one mean free path λ, which isn't calculated. Correlations that make electrons heavier are left out."], "caution": "The crystal's structure or ground state is in some doubt; see the notes after the results.", "structure": {"cell": {"a": 5.377, "c": 5.312}, "sites": [["Ag", "1a", 0, 0, 0], ["N", "1c", 0.5, 0.5, 0.5], ["H", "4k", 0.3444, 0.5, 0.3878], ["Br", "1d", 0, 0, 0.5], ["Br", "2g", 0, 0.5, 0.0227]], "relaxed_in": "r²SCAN", "starting_structure": "a calculated one from the Alexandria database"}, "values": {"plasma_frequency_eV": 3.1, "rms_fermi_velocity_1e5_m_per_s": 6.52, "resistivity_times_mean_free_path_1e-16_ohm_m2": 33.8, "lowest_plasma_frequency_eV": 3.06, "highest_plasma_frequency_eV": 3.18, "resistivity_times_mean_free_path_along_best_axis_1e-16_ohm_m2": 33.0, "resistivity_times_mean_free_path_along_worst_axis_1e-16_ohm_m2": 34.2}, "ground_state": {"method": "r²SCAN", "program": "dft", "energy_above_hull_meV_per_atom": 0, "magnetic_order": "none"}, "notes_on_the_results": {"notes": ["The plasma frequency is 3.06 eV in the ab plane and 3.18 along c, with a root mean square of 3.10. On their own k-mesh, these sums have 0.15 states per eV and atom at the Fermi level.", "The resistivity times λ is 34.2 × 10⁻¹⁶ Ω m² in the ab plane and 33.0 along c, with a harmonic mean of 33.8.", "The remaining notes are on the crystal's structure and ground state.", "In our runs, under 1% of the halogen-rich crystals that began from a measured structure were metals without moments. So the real crystal may distort, split its valences or take moments, and have a gap, though HSE06 seldom opened one in such a metal's own structure."]}, "run_times": {"this_property": ["r²SCAN single point with band energies, 2 runs (9 atoms, 288 k-points): 21 s (bands at 58 k-points) and 32 s (bands at 135 k-points) on 4 vCPUs (Intel Xeon).", "r²SCAN single point with band energies (9 atoms, 288 k-points, bands at 320 k-points): 15 s on 16 vCPUs (Intel Xeon).", "BoltzTraP2, band interpolation and Boltzmann transport, 2 runs (9 atoms, 2 bands): 4 s (58 irreducible k-points) and 4 s (135 irreducible k-points) on 4 vCPUs (AMD EPYC).", "Together these used 8.1 vCPU-minutes."]}}